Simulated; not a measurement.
{"formula": "TlFeScCl6", "space_group": "C2", "property": "magnetic ordering temperature, exchange couplings and magnons", "method": {"name": "r²SCAN+U+rVV10 (U = 2.5 eV on Fe) fit to collinear orders' energies, with a classical Monte Carlo", "program": "The DFT code and UppASD 6.0.2", "known_error": "On oxides and fluorides with a U it was mostly too low, and came within a quarter of the measured ordering temperature for 7 of 9 in our first test but only 1 of 11 in a second, where it gave 0.1 to 2 times the measured one, and it was far too high for a ferromagnetic iodide."}, "notes": ["These values belong to the calculated collinear order, which may well not be the real one, and another order would have others.", "The couplings are from the energies of collinear orders, with the relaxed crystal held. 11 runs were made, in cells of up to 36 atoms. The k-meshes have 9 to 18 points.", "The Curie–Weiss temperature is much rougher than an ordering temperature, and can have the wrong sign where couplings compete.", "With the same couplings, quantum spins S would have mean-field and Curie–Weiss temperatures (S + 1)/S times as large as these classical ones.", "With a U the couplings and magnons may still be too strong. Classical spins order too low, which can hide that in the temperature.", "The values leave out spin–orbit coupling.", "The remaining notes are on the crystal's structure and ground state.", "The crystal's structure is within 0.1 Å of space group P312.", "In our tests on five chlorides and bromides, the gap in r²SCAN with a U was up to 1.5 eV too narrow.", "r²SCAN+U+rVV10 can choose the wrong magnetic order, or give one to a crystal that really has none.", "With a U, an order of the d orbitals can distort a crystal far more than it really does."], "caution": "Some of these results are doubtful; see the notes after them.", "structure": {"cell": {"a": 6.465, "b": 11.199, "c": 6.898, "beta": 90.22}, "sites": [["Tl", "2a", 0, 0, 0], ["Fe", "2b", 0, 0.6663, 0.5], ["Sc", "2b", 0, 0.3316, 0.5], ["Cl", "4c", 0.1264, 0.5002, 0.706], ["Cl", "4c", 0.1842, 0.8139, 0.7048], ["Cl", "4c", 0.1859, 0.1874, 0.7102]], "relaxed_in": "r²SCAN+U+rVV10 (U = 2.5 eV on Fe)", "starting_structure": "a calculated one from the Alexandria database"}, "values": {"neel_temperature_K": null}, "ground_state": {"method": "r²SCAN+U+rVV10", "program": "dft", "energy_above_hull_meV_per_atom": 25, "magnetic_order": "antiferromagnetic", "kind_of_order_is_decided_in_this_method": false}, "notes_on_the_results": {"notes": ["The fit is too poor for any of the figures below to be given as a value. Such a misfit comes from couplings of more than two spins, from orbitals that are filled differently in different orders, or from longer couplings than could be fitted.", "They are fitted to E = −Σ J e·e over pairs of unit vectors, so a positive J favours parallel spins. There are 4 couplings, out to 6.9 Å, which take in those of longer bonds. Of the couplings, 2 are too small to tell from none, and taken as none. The fit misses the energies by 0.10 meV per spin, where those energies span 0.44 meV per spin. The spins are Fe 4.0 μB, by the orders' net moments.", "The chief couplings in meV, each with the first atom's number of such neighbours and how their spins lie: Fe–Fe −0.09 (2 at 6.47 Å, opposed), −0.08 (2 at 6.90 Å, opposed).", "All of one atom's couplings add up to: Fe +0.35 meV. In such a sum each counts as positive where it favours this order. In the model, parallel spins lie 0.35 meV per spin above this order, with the structure held.", "In the model this order is stable against every small turn, so no spiral, canting or other order lies lower.", "In a classical Monte Carlo (UppASD) it orders at 0.57 K, against 1.4 K in mean field. In one direction its order has next to no stiffness, since its layers or chains are hardly coupled or since couplings cancel, and a lone layer or chain of such spins never quite orders. So the Monte Carlo's figure is only an estimate: the temperature at which the order spreads across the finite sample that was simulated, or across one of its layers. Whether and where the real crystal orders would depend on its anisotropy and on quantum fluctuations, which are left out. The Curie–Weiss temperature is −1.4 K for these classical spins.", "Magnons, by UppASD's linear spin-wave theory without anisotropy: their band is 0.18 meV wide, and long waves travel at 0.13 km/s in the fastest direction. The long waves' speed in the slowest direction couldn't be settled.", "The remaining notes are on the crystal's structure and ground state.", "The crystal's relaxation began in space group P312 with 9 atoms in the primitive cell, and didn't keep that symmetry.", "The magnetic order is undecided, since the lowest states are too close to rank with confidence.", "The gap depends on the order: in r²SCAN+U+rVV10 and on the same k-points, another state, with a net moment of 4.0 μB per formula unit, has a gap that is 0.06 eV narrower."]}, "run_times": {"this_property": ["r²SCAN+U+rVV10 single point, 11 runs (spin-polarised): from 13 s (36 atoms, 9 k-points) to 3.0 min (36 atoms, 12 k-points) on 16 vCPUs, summing to 13 min.", "UppASD, classical Heisenberg Monte Carlo temperature scan with the model's ground state and spin waves (2 spins and 4 couplings per cell, supercells of some thousands of spins): 30 s on 16 vCPUs (AMD EPYC).", "Together these used 3.6 vCPU-hours."]}}